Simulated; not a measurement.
{"formula": "ZrFePt6", "space_group": "P4/mmm", "property": "electric field gradients and quadrupole couplings", "method": {"name": "r²SCAN", "program": "dft", "known_error": "These runs use the DFT code's usual PAW data, as the ground state did."}, "notes": ["The gradients are for atoms at rest. Vzz is the tensor's principal value of largest size. A coupling is the size of eQVzz/h, for the isotope's tabulated quadrupole moment Q (Stone, IAEA, INDC(NDS)-0833, 2021). A site's number counts its element's sites in the structure's order.", "Spin–orbit coupling is left out, which can move the gradients at and beside Pt. In our tests it moved some heavy elements' by next to nothing, and Bi's in Bi₂Se₃ by over half.", "The remaining notes are on the crystal's structure and ground state.", "r²SCAN puts the magnetic metals Cr, Fe and Co too low in energy beside many of their compounds, so one that has been made can seem unstable, most of all where that element is among its competing phases.", "r²SCAN can give a metal moments that are too large, or that the real one lacks, and can choose the wrong order."], "caution": "Some of these results are doubtful; see the notes after them.", "structure": {"cell": {"a": 3.962, "c": 7.887}, "sites": [["Zr", "1a", 0, 0, 0], ["Fe", "1b", 0, 0, 0.5], ["Pt", "1c", 0.5, 0.5, 0], ["Pt", "1d", 0.5, 0.5, 0.5], ["Pt", "4i", 0, 0.5, 0.2568]], "relaxed_in": "r²SCAN", "starting_structure": "a calculated one from the Alexandria database"}, "values": {"sites": {"Zr": {"Vzz_1e21_V_per_m2": -0.23, "asymmetry": 0.28, "isotope": "91Zr", "quadrupole_coupling_size_MHz": 0.988, "highest_NQR_line_MHz": 0.292}, "Fe": {"Vzz_1e21_V_per_m2": -1.35, "asymmetry": 0.25}, "Pt1": {"Vzz_1e21_V_per_m2": -10.5, "asymmetry": 0.06, "Vzz_axis": "along c"}, "Pt2": {"Vzz_1e21_V_per_m2": -4.02, "asymmetry": 0.23, "Vzz_axis": "along c"}, "Pt3": {"Vzz_1e21_V_per_m2": -5.91, "asymmetry": 0.01, "Vzz_axis": "at right angles to c"}}}, "ground_state": {"method": "r²SCAN", "program": "dft", "energy_above_hull_meV_per_atom": 2, "magnetic_order": "antiferromagnetic"}, "notes_on_the_results": {"notes": ["By Löwdin's projections in the DFT code, Pt1's d orbitals hold 8.97 electrons, and dxy + dx²−y² − (dxz + dyz)/2 − dz² is +0.01, with z along the axis of Vzz; Pt2's d orbitals hold 9.02 electrons, and dxy + dx²−y² − (dxz + dyz)/2 − dz² is +0.06, with z along the axis of Vzz; Pt3's d orbitals hold 9.00 electrons, and dxy + dx²−y² − (dxz + dyz)/2 − dz² is +0.04, with z along the axis of Vzz. These counts move charge from anions to cations, so they compare only between sites with like neighbours, and to about 0.03 electron. A positive imbalance makes Vzz more positive, but uneven p orbitals, which aren't counted, often outweigh it.", "The gradient at Pt1, Pt2 and Pt3 is what is left of large parts that cancel.", "At Zr and Fe, a coarser mesh of k-points may change the gradient by up to a quarter, or by 0.04 × 10²¹ V/m² where it is small.", "We haven't compared a gradient at Pt1, Pt2 and Pt3 with measurement, so the known error doesn't cover it.", "The gradients are those of the magnetic state, whose order, uneven filling of the orbitals or slight distortion can give a site a gradient or an asymmetry that the structure's symmetry forbids. Where it makes a site's atoms differ, the largest is given. Vzz runs from −5.91 to −5.63 at Pt3. An NQR line leaves out the hyperfine field of that order, which would split it."]}, "run_times": {"this_property": ["r²SCAN single point with electric field gradients (16 atoms, 784 k-points, spin-polarised): 3.4 min on 16 vCPUs (Intel Xeon).", "r²SCAN single point with electric field gradients on a coarser k-mesh as a check (16 atoms, 350 k-points, spin-polarised): 88 s on 16 vCPUs (Intel Xeon).", "r²SCAN single point (16 atoms, 400 k-points, spin-polarised): 44 s on 16 vCPUs (AMD EPYC).", "Together these used 89 vCPU-minutes."]}}